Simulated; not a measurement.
{"formula": "Co2Rh4Ir3", "space_group": "C2/m", "property": "plasma frequency and Fermi velocity", "method": {"name": "r²SCAN", "program": "The DFT code and BoltzTraP2 26.3.1", "known_error": "In our tests on 28 metals, its plasma frequencies missed the measured ones by 13% in the median and were mostly too high, most of all in the magnets Fe and FeSn, at 1.7 and 2.6 times the measured."}, "notes": ["BoltzTraP2 interpolated the bands from 14420 irreducible k-points. The sums over the Fermi surface are at 300 K, without spin–orbit coupling. The plasma frequency is Drude's, unscreened. All electrons are taken to have one mean free path λ, which isn't calculated. Correlations that make electrons heavier are left out.", "These are the figures of the magnetic order that is given, and can change much with that order.", "The remaining notes are on the crystal's structure and ground state.", "r²SCAN puts the magnetic metals Cr, Fe and Co too low in energy beside many of their compounds, so one that has been made can seem unstable, most of all where that element is among its competing phases.", "r²SCAN can give a metal moments that are too large, or that the real one lacks, and can choose the wrong order."], "structure": {"cell": {"a": 11.4, "b": 3.778, "c": 5.915, "beta": 109.03}, "sites": [["Co", "4i", 0.3374, 0, 0.9975], ["Rh", "4i", 0.2234, 0, 0.3228], ["Rh", "4i", 0.446, 0, 0.6662], ["Ir", "2a", 0, 0, 0], ["Ir", "4i", 0.1145, 0, 0.6775]], "relaxed_in": "r²SCAN", "starting_structure": "a calculated one from the Alexandria database"}, "values": {"plasma_frequency_eV": 3.58, "rms_fermi_velocity_1e5_m_per_s": 2.59, "resistivity_times_mean_free_path_1e-16_ohm_m2": 11.1, "lowest_plasma_frequency_eV": 3.24, "highest_plasma_frequency_eV": 3.95, "resistivity_times_mean_free_path_along_best_axis_1e-16_ohm_m2": 9.3, "resistivity_times_mean_free_path_along_worst_axis_1e-16_ohm_m2": 12.9}, "ground_state": {"method": "r²SCAN", "program": "dft", "energy_above_hull_meV_per_atom": 50, "magnetic_order": "antiferromagnetic"}, "notes_on_the_results": {"notes": ["The plasma frequency is 3.95 eV along b, 3.51 along c and 3.24 normal to the bc plane, with a root mean square of 3.58. On their own k-mesh, these sums have 0.98 states per eV and atom at the Fermi level.", "The resistivity times λ is 9.30 × 10⁻¹⁶ Ω m² along b, 11.7 at 8° from c and 12.9 at 8° from the normal to the bc plane, with a harmonic mean of 11.1."]}, "run_times": {"this_property": ["r²SCAN single point with band energies, 85 runs (18 atoms, 378 k-points, spin-polarised): from 47 s (bands at 91 k-points) to 4.6 min (bands at 295 k-points) on 16 vCPUs, summing to 2.3 h.", "BoltzTraP2, band interpolation and Boltzmann transport, 4 runs (18 atoms, 30 bands): from 5 s (91 irreducible k-points) to 20 s (1,780 irreducible k-points) on 4 vCPUs (Intel Xeon), summing to 38 s.", "BoltzTraP2, band interpolation and Boltzmann transport, 2 runs (18 atoms, 30 bands): 71 s (5,018 irreducible k-points) and 13 min (14,420 irreducible k-points) on 32 vCPUs.", "Together these used 45 vCPU-hours."]}}